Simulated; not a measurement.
{"formula": "CrPaF6", "space_group": "I4/mmm", "property": "band gap", "method": {"name": "HSE06, without phonons or spin–orbit coupling", "program": "dft", "known_error": "We have no test on such magnets, and in our tests on four magnetic dioxides of actinides HSE06 missed the measured gap by 0.3 eV on average."}, "notes": ["Excitations within a partly filled d shell can absorb light far below this gap.", "Spin–orbit coupling, which is left out, splits a partly filled f shell, and may change this gap markedly.", "Coordinates of k are in the reciprocal axes of the conventional cell.", "The remaining notes are on the crystal's structure and ground state.", "Few compounds of Pa have been made, so a missing competing phase is likelier than usual.", "A partly filled 5f shell has several states in r²SCAN, and a calculation can end in one that is up to 0.1 eV per atom above the lowest, with another gap and another ranking of the magnetic orders.", "r²SCAN puts the filled 5f levels of protactinium too high and the empty ones too low, so the real gap may be much wider than r²SCAN's, as it was by 1.5 to 2 eV in our tests of three dioxides.", "r²SCAN+U can choose the wrong magnetic order, or give one to a crystal that really has none."], "caution": "The crystal's structure or ground state is in some doubt; see the notes after the results.", "values": {"band_gap_eV": 3.39, "gap_type": "direct", "valence_top_at": "zone-boundary point k = (0.5, 0, 0.5)", "conduction_bottom_at": "zone-boundary point k = (0.5, 0, 0.5)", "least_direct_gap_eV": 3.39, "band_gap_with_spin_orbit_eV": null, "sizes_of_the_largest_moments_within_atomic_spheres_μB": {"Cr": 3.15, "Pa": 0.81}}, "structure": {"cell": {"a": 6.131, "c": 8.424}, "sites": [["Cr", "2a", 0, 0, 0], ["Pa", "2b", 0, 0, 0.5], ["F", "4e", 0, 0, 0.234], ["F", "8h", 0.2478, 0.2478, 0]], "relaxed_in": "r²SCAN+U (U = 1 eV on Cr)", "starting_structure": "a calculated one from the Alexandria database"}, "ground_state": {"method": "r²SCAN+U", "program": "dft", "energy_above_hull_meV_per_atom": 65, "band_gap_eV": 1.21, "band_gap_with_spin_orbit_eV": 1.07, "magnetic_order": "ferromagnetic", "kind_of_order_is_decided_in_this_method": false}, "notes_on_the_results": {"notes": ["Both edges belong to the majority spin.", "HSE06 with spin–orbit coupling isn't set up here for magnets. The change that the coupling makes in r²SCAN+U would leave a gap of 3.25 eV, but what it does to this partly filled shell there needn't hold in HSE06.", "The remaining notes are on the crystal's structure and ground state.", "The lowest calculated mixture of competing phases rests on the fitted energy of Cr, with which that metal's compounds are usually off by 0.1 eV for each of its atoms, and seldom by over 0.3. Alloys and other metal-rich compounds of Cr are left out in r²SCAN+U, and one of them might lower the mixture.", "The ground state's moments on protactinium are the spins alone, without the orbital moments that spin–orbit coupling brings. The real moments on protactinium, and their order, may be quite different, or they may vanish.", "The magnetic order is undecided, since the lowest states are too close to rank with confidence.", "The gap depends on the order: in r²SCAN+U and on the same k-points, another state, with opposed spins and no net moment, has a gap that is 0.14 eV wider."]}, "run_times": {"this_property": ["HSE06 single point with band energies, 2 runs (8 atoms, 75 k-points, bands at 4 k-points, spin-polarised): 1.7 to 2.2 min each on 16 vCPUs (Intel Xeon).", "PBEsol+U single point, 2 runs (8 atoms, 16 k-points, spin-polarised): 7 to 11 s each on 4 vCPUs (Intel Xeon).", "PBEsol+U search for the lowest filling of the orbitals (8 atoms, 16 k-points, spin-polarised, light settings): 33 s on 4 vCPUs (Intel Xeon).", "Together these used 66 vCPU-minutes."]}}